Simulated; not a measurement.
{"formula": "MoO3", "space_group": "P2_1/m", "property": "lattice thermal conductivity", "of": {"temperature_K": 300}, "method": {"name": "the phonons' Boltzmann equation with three-phonon, four-phonon and isotope scattering, and wave-like tunnelling between branches, on forces from r²SCAN+rVV10", "program": "The DFT code, phono3py 4.13 and FourPhonon 1.3, with our own scripts for the force constants", "known_error": "In our test of r²SCAN+rVV10 near 300 K on 14 crystals of layers or chains, and none of molecules, it was typically a factor of 1.4 from the measured value, and mostly too high."}, "notes": ["The conductivity is a mean over directions, for the perfect lattice as it is at 0 K, whether or not that survives to this temperature.", "The force constants were fitted to the forces in 178 randomly displaced supercells, with Born charges found by perturbation theory with r²SCAN.", "Across weak bonds the value is the least sure: in three layered crystals, other random supercells moved it by 11 to 24%, and the ratio of the best direction to the worst by up to 37%.", "The strongest bonds set the cubic forces' share, which says little of a loosely held atom.", "The carriers' medians are weighted by the heat that each mode carries, and that of the free path needn't be the product of the other two. These medians follow whichever modes still carry the heat, so more scattering can raise them.", "The carriers' speed along a direction is only its part that way, and the figures that name no direction are of the mean.", "Branches are counted from the lowest at each wavevector.", "The phonons' mesh has 1,365 wavevectors, and a listed mode's share of the heat is that of all its equivalent wavevectors together. The modes nearest Γ also stand for the longer waves that the mesh misses, so their shares, and those of the lowest frequencies, depend on the mesh.", "Tunnelling between branches is in the conductivity, and is left out of the shares of the heat and of the medians. Tunnelling isn't calculated again for any figure in grains, with one isotope or without four-phonon scattering.", "The grains' walls are taken to scatter every phonon.", "Wavevectors q are in the reciprocal axes of the conventional cell.", "The remaining notes are on the crystal's structure and ground state.", "The gap in r²SCAN+rVV10 is typically 20 to 30% too narrow, by our tests."], "caution": "The crystal's structure or ground state is in some doubt; see the notes after the results.", "values": {"conductivity_W_per_m_K": 9.0, "conductivity_by_axis_W_per_m_K": {"a": 10, "b": 14, "c": 3.1}, "principal_conductivities_W_per_m_K": [2.7, 10, 14], "isotopically_pure_conductivity_W_per_m_K": 9.1, "conductivity_in_100_nm_grains_W_per_m_K": 6.6, "lattice_thermal_diffusivity_mm2_per_s": 3.7, "isochoric_heat_capacity_MJ_per_m3_K": 2.42, "heat_carriers": {"median_free_path_nm": 17, "median_speed_km_per_s": 3.3, "median_lifetime_ps": 5.7, "percent_of_heat_capacity_that_carries_half_the_heat": 3.0}, "heat_carriers_along_the_best_direction": {"median_speed_km_per_s": 3.0, "median_lifetime_ps": 6.0, "percent_of_heat_capacity_that_carries_half_the_heat": 1.7}, "heat_carriers_along_the_worst_direction": {"median_speed_km_per_s": 1.9, "median_lifetime_ps": 16, "percent_of_heat_capacity_that_carries_half_the_heat": 0.2}, "frequency_below_which_heat_is_carried_cm-1": {"50%": 86, "90%": 392}, "percent_of_heat_by_frequency_cm-1": {"0 to 100": 58, "100 to 200": 21, "200 to 300": 6, "300 to 400": 6, "400 to 500": 1, "500 to 600": 1, "600 to 700": 2, "700 to 800": 1, "over 800": 5}, "percent_of_heat_by_branch": {"1": 24, "2": 23, "3": 15, "4": 5, "5": 5, "6": 5, "7 to 24": 23}, "modes_that_carry_the_most_heat": [{"branch": 2, "at": "q = (0, 1/15, 0)", "equivalent_wavevectors": 2, "frequency_cm-1": 23, "speed_km_per_s": 3.8, "lifetime_ps": 170, "percent_of_heat": 2.9}, {"branch": 2, "at": "q = (1/13, 0, 0)", "equivalent_wavevectors": 2, "frequency_cm-1": 25, "speed_km_per_s": 3.5, "lifetime_ps": 130, "percent_of_heat": 2.1}, {"branch": 3, "at": "q = (0, 1/15, 1/7)", "equivalent_wavevectors": 4, "frequency_cm-1": 52, "speed_km_per_s": 6.6, "lifetime_ps": 16, "percent_of_heat": 1.6}, {"branch": 2, "at": "q = (0, 1/15, 1/7)", "equivalent_wavevectors": 4, "frequency_cm-1": 31, "speed_km_per_s": 3.4, "lifetime_ps": 58, "percent_of_heat": 1.5}, {"branch": 1, "at": "q = (0, 0, 1/7)", "equivalent_wavevectors": 2, "frequency_cm-1": 20, "speed_km_per_s": 3.4, "lifetime_ps": 91, "percent_of_heat": 1.5}, {"branch": 3, "at": "q = (0, 1/15, 0)", "equivalent_wavevectors": 2, "frequency_cm-1": 46, "speed_km_per_s": 7.3, "lifetime_ps": 23, "percent_of_heat": 1.4}, {"branch": 1, "at": "q = (0, 1/15, 0)", "equivalent_wavevectors": 2, "frequency_cm-1": 20, "speed_km_per_s": 3.4, "lifetime_ps": 100, "percent_of_heat": 1.4}, {"branch": 3, "at": "q = (0, 0, 1/7)", "equivalent_wavevectors": 2, "frequency_cm-1": 22, "speed_km_per_s": 3.4, "lifetime_ps": 81, "percent_of_heat": 1.3}], "heat_capacity_weighted_anharmonic_linewidth_percent_of_frequency": 2.0, "cubic_forces_at_classical_thermal_displacements_percent_of_harmonic": 14, "four_phonon_percent_of_heat_carrying_phonons_scattering": 9, "tunnelling_percent_of_conductivity": 3}, "structure": {"cell": {"a": 3.906, "b": 3.677, "c": 7.076, "beta": 103.56}, "sites": [["Mo", "2e", 0.1672, 0.25, 0.2102], ["O", "2e", 0.2275, 0.25, 0.4517], ["O", "2e", 0.5961, 0.25, 0.1778], ["O", "2e", 0.9438, 0.25, 0.8674]], "relaxed_in": "r²SCAN+rVV10", "starting_structure": "a calculated one from the Materials Project"}, "ground_state": {"method": "r²SCAN+rVV10", "program": "dft", "energy_above_hull_meV_per_atom": 24, "magnetic_order": "none"}, "notes_on_the_results": {"notes": ["The direction of the lowest principal value lies 1° from the normal to a and b.", "The conductivity would be 11% higher without four-phonon scattering, and 2% lower in the relaxation-time approximation.", "Our own correction for the longest sound waves, which phono3py's mesh samples poorly, gives 9% of the conductivity.", "A separate calculation of its harmonic spectrum, by frozen waves, found no imaginary mode at its own wavevectors.", "The remaining notes are on the crystal's structure and ground state.", "The crystal lies 24 meV per atom above another structure of this formula, in space group P2_1/c."]}, "run_times": {"this_property": ["Drawing of randomly displaced supercells: 2 s on 4 vCPUs (Intel Xeon).", "r²SCAN+rVV10 single point, 170 runs: from 7 s (24 atoms, 8 k-points) to 19 s (40 atoms, 8 k-points) on 4 vCPUs (AMD EPYC), summing to 37 min.", "r²SCAN+rVV10 single point, 12 runs: from 6 s (32 atoms, 16 k-points) to 10 s (40 atoms, 12 k-points) on 16 vCPUs (AMD EPYC), summing to 1.7 min.", "r²SCAN DFPT permittivity and Born charges with their ground state (8 atoms, 90 k-points, further k-points of its own for the field's response): 7 s on 16 vCPUs (AMD EPYC).", "phono3py and FourPhonon, phonon Boltzmann transport with three-phonon scattering and randomly sampled four-phonon processes, after a fit of force constants to given forces (8 atoms, 1,365 three-phonon q-points): 7.1 min on 16 vCPUs (AMD EPYC).", "Together these used 4.8 vCPU-hours."]}}